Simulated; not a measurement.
{"formula": "TiV6Mo2", "space_group": "C2/m", "property": "magnetic ground state among collinear orders", "method": {"name": "r²SCAN", "program": "dft", "known_error": "On metals of V to Ni other than oxides and halides in our tests, it told rightly whether a magnet has a net moment or is an antiferromagnet in 82 of 96, made strong magnets' net moments 14% too large on average, and gave moments to 13 of 22 that have no magnetic order. Its competing phases and elements may have used any of our builds. Put on one zero, their energies agreed within 0.13 meV per atom in nine of ten, but about one magnetic run in fifty ended in another state."}, "notes": ["The moments are spins alone, and a site's is that within a sphere whose radius is about 0.4 of its atom's shortest bond.", "A label such as V2 counts that element's sites, in the structure's order.", "Plain r²SCAN's moments in the antiferromagnetic metals that we tested were about right where the measured ones are large, but 1 to 2 μB too high where those are about 2 μB or less. Plain r²SCAN also gives moments, small or large, to many metals that have no magnetic order."], "caution": "Some of these results are doubtful; see the notes after them.", "structure": {"cell": {"a": 9.647, "b": 3.048, "c": 9.185, "beta": 108.82}, "sites": [["Ti", "2a", 0, 0, 0], ["V", "4i", 0.0072, 0, 0.3376], ["V", "4i", 0.3264, 0, 0.1189], ["V", "4i", 0.3363, 0, 0.4416], ["Mo", "4i", 0.329, 0, 0.7693]], "relaxed_in": "r²SCAN", "starting_structure": "a calculated one from the Alexandria database"}, "values": {"magnetic_order": "antiferromagnetic", "kind_of_order_is_decided_in_this_method": false, "net_moment_μB_per_formula_unit": 0.0, "site_moments_μB": {"Ti": [0.14, -0.14], "V2": [0.73, -0.73], "V3": [0.22, -0.22]}, "list_of_orders": [{"order": "parallel spins", "energy_meV_per_magnetic_atom": 0}, {"order": "the ground state's order (spins opposed in half of the V2–V2 pairs at 2.66 Å, all at 4.57 Å, half at 6.65 Å and all at 6.68 Å)", "energy_meV_per_magnetic_atom": 1.5}, {"order": "spins opposed in none of the V2–V2 pairs at 2.66 Å, none at 4.57 Å, none at 6.65 Å and 1/3 at 6.68 Å (0.3 μB on only half of the V)", "energy_meV_per_magnetic_atom": 2.6}, {"order": "no moments", "energy_meV_per_magnetic_atom": 3.4}]}, "ground_state": {"method": "r²SCAN", "program": "dft", "energy_above_hull_meV_per_atom": 26}, "notes_on_the_results": {"notes": ["By their coarse meshes of k-points, the list's energies can be several meV off.", "The magnetic order is undecided, since the lowest states are too close to rank with confidence. One of them has a net moment of 1.4 μB per formula unit, and the values are for another. Spins are opposed in half of the V2–V2 pairs at 2.68 Å and in all at 3.05 Å. The spins form (110) layers 1.0 to 1.9 Å apart, two up and two down. DFT often gives a metal weak moments that the real one lacks, so this one's may not be real.", "This is the lowest state found from 11 collinear starts. The list's distances and energies, per magnetic atom, are from rougher runs with fewer k-points, on the structure relaxed from parallel spins. With the two compared states relaxed and with the full k-points, this state lies 1.9 meV per magnetic atom below parallel spins. The list leaves out further states, from +3.5 up. The atoms that count as magnetic here are 1/3 of the V.", "In its magnetic order, a distortion strains the crystal by up to 0.3%, which is averaged out in the structure that is given."]}}